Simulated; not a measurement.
{"property": "migration barrier of a dopant or an impurity", "host": "Ru", "host_structure": "hcp", "guest": "Pd", "defect": "Pd on a site of Ru, paired with a vacancy of Ru", "definition": "The highest point of the lowest path that was found on which the guest can travel without end in at least one direction, counted from the defect's lowest form (a form is a relaxed local minimum). As for diffusion in equilibrium, the path needn't pass through that form, though a guest that starts there has to get out of it first. Only paths on which the vacancy stays within 3.8 Å of the guest's site count, so the path has any way that the vacancy needs round the guest as well as their exchange. It leaves out the energy to form the vacancy.", "method": "Plane-wave PAW DFT in our DFT code, on the host's r²SCAN lattice, with the supercell fixed and all atoms free. Forms were relaxed from many starts and joined by climbing-image elastic bands, in r²SCAN at 420 eV, in 96 sites with 2×2×2 k-points. In all it took 8 relaxations and 17 bands in r²SCAN. r²SCAN's barrier is from single points on the deciding structures, at 520 eV with 4×4×4 k-points. It has no spin polarisation. There is no zero-point, thermal, spin–orbit or added dispersion term.", "known_errors": "r²SCAN missed 10 measured activation energies of solutes in Cu and Al by 0.23 eV on average (at worst 0.56 too low). No other host was checked. The search can miss a lower form or path. A second one, with other random starts and twice the effort, moved 3 of 97 barriers by over 0.1 eV. VASP, on the same structures, came within 0.02 eV of 18 r²SCAN barriers of closed-shell defects in hosts with a gap, on average, and 0.11 at worst.", "migration_barrier_eV": {"r2SCAN": 2.43}, "r2SCAN_barrier_is_for_travel": "in all three dimensions, to within about 0.05 eV", "diffusion_by_thermal_vacancies": {"about": "The activation energy is the formation energy, less the binding (positive if they attract), plus the migration barrier, all in r²SCAN.", "r2SCAN_vacancy_formation_eV": 2.89, "r2SCAN_binding_of_the_lowest_pair_eV": 0.29, "r2SCAN_activation_energy_eV": 5.03}, "directions": {"about": "These are r²SCAN's as relaxed, and those by extent count from form A. Directions and planes are in the conventional cell, and stand for their equivalents, which together may span more dimensions than one path does. All but the lowest had a lighter search, and so are upper bounds.", "r2SCAN_barriers_by_extent_of_travel_eV": {"within the (0 0 1) plane": 2.3, "in all three dimensions": 2.35}}, "path": {"about": "Structures and energies here are r²SCAN's as relaxed, before the final single points, and energies count from form A. A letter stands for all of a form's copies by symmetry, and a hop may be taken either way. Up to five of the lowest forms are listed, with those on the path. Other atoms than those named may lie well off their sites. A hop's end can differ from its form's energy, since with few k-points the copies do, and since nearly alike structures count as one form.", "forms": {"A": {"r2SCAN_energy_eV": 0.0, "is": "Pd on a site of Ru, with a site of Ru empty 2.7 Å from its own. Nearest to the guest are 11 Ru at 2.65 to 2.80 Å."}, "B": {"r2SCAN_energy_eV": -0.08, "is": "Pd on a site of Ru, with a site of Ru empty 2.6 Å from its own. Nearest to the guest are 11 Ru at 2.64 to 2.75 Å."}, "C": {"r2SCAN_energy_eV": 0.28, "is": "Pd on a site of Ru, with a site of Ru empty 3.8 Å from its own. Nearest to the guest are 12 Ru at 2.66 to 2.73 Å."}}, "hops": [{"hop": 1, "between": ["A", "C"], "largest_moves": "Ru by 2.6 Å", "r2SCAN_energies_along_it_eV": [0.0, 0.49, 1.77, 2.39, 1.8, 0.72, 0.34], "is_the_highest": true}, {"hop": 2, "between": ["A", "A"], "largest_moves": "Ru by 2.7 Å", "r2SCAN_energies_along_it_eV": [0.0, 0.51, 1.91, 2.26, 2.04, 1.26, 0.49, 0.07]}, {"hop": 3, "between": ["A", "A"], "largest_moves": "Pd by 2.6 Å", "r2SCAN_energies_along_it_eV": [0.0, 0.45, 1.48, 1.78, 1.59, 0.97, 0.27, 0.05]}], "a_sequence_of_hops_that_repeats": [1, 1, 2, 3], "at_the_highest_saddle": "Nearest to the guest are 12 Ru at 2.65 to 2.96 Å."}, "r2SCAN_as_relaxed_by_sites_in_the_supercell_eV": {"96": 2.38}, "structures": {"about": "The cells are the host's r²SCAN ones. The atoms are those within 4.5 Å of the guest, in Å from it, as r²SCAN relaxed them. The saddle needn't lie beside the lowest form.", "space_group": "P6_3/mmc (194)", "conventional_cell_ang": [[2.704, 0.0, 0.0], [-1.352, 2.342, 0.0], [0.0, 0.0, 4.261]], "supercell_ang": [[10.817, 0.0, 0.0], [-5.408, 9.368, 0.0], [0.0, 0.0, 12.784]], "lowest_form": ["Pd 0.00 0.00 0.00", "Ru -0.01 1.55 -2.16", "Ru -0.01 1.55 2.16", "Ru -1.35 -0.82 2.15", "Ru -1.35 -0.82 -2.15", "Ru 1.37 -0.84 2.15", "Ru 1.37 -0.84 -2.15", "Ru 1.38 2.31 0.00", "Ru -2.70 -0.05 0.00", "Ru 2.74 -0.06 0.00", "Ru -1.33 -2.40 0.00", "Ru 1.39 -2.43 0.00", "Ru -2.66 1.53 -2.12", "Ru -2.66 1.53 2.12", "Ru 2.72 1.51 -2.13", "Ru 2.72 1.51 2.13", "Ru 0.01 -3.17 -2.13", "Ru 0.01 -3.17 2.13", "Ru 0.02 -0.04 -4.26", "Ru 0.02 -0.04 4.26"], "highest_saddle": ["Pd 0.00 0.00 0.00", "Ru -1.33 -0.80 -2.15", "Ru 0.02 1.53 2.17", "Ru -1.32 -0.83 2.17", "Ru 0.13 1.51 -2.22", "Ru 1.40 2.30 0.00", "Ru 1.39 -0.83 -2.15", "Ru 1.38 -0.85 2.16", "Ru -2.72 -0.14 0.06", "Ru -1.32 -2.40 0.01", "Ru 2.76 -0.06 0.01", "Ru 1.41 -2.43 0.00", "Ru -1.99 1.92 -1.05", "Ru -2.65 1.52 2.10", "Ru 2.73 1.50 2.14", "Ru 0.04 -3.17 -2.13", "Ru 2.77 1.52 -2.14", "Ru 0.03 -3.18 2.14", "Ru 0.05 -0.05 -4.27", "Ru 0.04 -0.05 4.27"]}, "warnings_in_any_run_including_those_set_aside": {"cutoff_below_recommended": "The cutoff of 420 eV is below the recommended 500 eV.", "neb_end_point": "The last end point has a residual force of 0.161 eV/Å, so the barrier from this end point is underestimated."}, "run_times": ["a stretch of the search, which is many r²SCAN relaxations and elastic bands, in our DFT code, 2 runs (95 atoms): 4,958 to 6,386 s each on 16 vCPUs (AMD EPYC).", "r²SCAN single point, at the higher cutoff and on the finer mesh, in our DFT code, 7 runs (95 atoms): 202 to 373 s each on 16 vCPUs (AMD EPYC, Intel Xeon).", "r²SCAN relaxation and single point of a cell without the pair, in our DFT code, 3 runs (95 to 96 atoms): 349 to 413 s each on 16 vCPUs (AMD EPYC)."]}